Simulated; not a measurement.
{"formula": "RuB", "space_group": "P-6m2", "property": "optical response and colour of a metal", "method": {"name": "r²SCAN", "program": "dft", "known_error": "In our tests on 21 metals, its reflectance near 633 nm missed the measured one by 4 percentage points in the median, but by 19 to 28 in copper, TiN and AuAl₂, and in an earlier test by 38 in VN."}, "notes": ["The spectrum is that of independent particles, without local fields or spin–orbit coupling. The free electrons' damping isn't calculated, but taken as 0.1 eV. The transitions between bands are smeared by 0.1 eV, and their lifetimes, which would smooth peaks and dips, are left out.", "A reflectance is a flat surface's at normal incidence, and the colour is that of its mirror reflection in daylight. They and ε are means over polarisations. The film is free-standing and has that mean ε, and the sunlight is AM1.5G. The sphere is far smaller than the wavelength, and a value for a range is a mean over photon energy. The dip is the lowest clear local minimum from 390 to 750 nm, and its place is only rough.", "The lowest plasmon is taken as the first energy at which ε₁ rises through zero with an ε₂ under 2, or under 5 if that zero is sharp. The strongest peak of energy loss can lie far higher. Over 8 eV ε₁ often grazes zero, so the plasmon can be many eV wide, and another zero could have counted. Its energy hasn't been tested against measurement."], "values": {"unscreened_plasma_energy_of_free_electrons_eV": 5.98, "least_unscreened_plasma_energy_over_polarisations_eV": 3.77, "polarisation_of_plasmon_and_onset": "across c", "lowest_plasmon_eV": 13.57, "interband_onset_eV": 0.68, "reflectance_percent": {"450 nm": 42, "550 nm": 44, "633 nm": 48, "650 nm": 48}, "permittivity_at_633_nm": {"ε1": 6.5, "ε2": 15}, "dip_in_reflectance": {"wavelength_nm": 410, "reflectance_percent": 40}, "interband_ε2": {"0.5 eV": 0.01, "0.75 eV": 2.3, "1 eV": 9.5, "1.25 eV": 10, "1.5 eV": 12, "2 eV": 14, "3 eV": 12, "5 eV": 11}, "colour_CIELAB": {"L*": 73, "a*": 2, "b*": 4, "C*": 4}, "sunlight_absorbed_by_an_opaque_piece_percent": 48, "daylight_through_a_10_nm_film_percent": 31, "width_of_hyperbolic_range_eV": 0.27, "absorption_of_a_small_sphere_in_water_um2_per_um3": {"400 to 700 nm": 13, "700 to 1350 nm": 6.1}, "mean_interband_ε2_from_800_to_2500_nm": 7.3}, "structure": {"cell": {"a": 2.857, "c": 2.845}, "sites": [["Ru", "1a", 0, 0, 0], ["B", "1d", "1/3", "2/3", 0.5]], "relaxed_in": "r²SCAN", "starting_structure": "a calculated one from the Materials Cloud three-dimensional crystals database, as copied in the data set Massive Atomic Diversity"}, "ground_state": {"method": "r²SCAN", "program": "dft", "energy_above_hull_meV_per_atom": 0, "magnetic_order": "none"}, "notes_on_the_results": {"notes": ["The free electrons' plasma energy is 5.98 eV (6.8 across c and 3.8 along c). The plasmon is given for light polarised across c, where the crystal conducts best. That polarisation's ε₁ first rises through zero at 1.61 eV, but with an ε₂ of 17 that is too damped to count as a plasmon. The lowest zero that is sharp, or has little loss, is the plasmon at 13.57 eV. By axis, the lowest plasmons are: none under 8 eV (a zero at 1.61 eV is too damped) across c and 0.74 eV along c.", "Up to 8 eV, the mean ε₂ of the transitions between bands has local peaks of 15 at 1.8 eV, 23 at 4.2 eV and 10 at 6.3 eV. For light polarised across c, the ε₂ of the transitions between bands first reaches 1 at 0.68 eV. A clear window, in which it stays under 1 just above the plasmon, is looked for only where the plasmon lies under 5 eV.", "At 633 nm, depending on the polarisation, it reflects 48% across c and 46% along c, a contrast of 2 points.", "The absorption of a small sphere of it in water has no strong, clear peak between 0.5 and 5 eV, but rises to 46 μm² per μm³ by 5 eV. The sphere's plasmon needs ε₁ near −3.5 and a small ε₂.", "From 0.80 eV to 1.07 eV the crystal is hyperbolic: ε₁ is negative for one polarisation and positive for another, and in both larger in size than ε₂. The loss matters least at 0.91 eV, where ε is −28 + 15i across c and 10 + 5.8i along c. Its lower end is set by the positive ε₁, where ε is 4.1 + 4.3i along c. Its upper end is set by the negative ε₁, where ε is −15 + 16i across c."]}, "run_times": {"this_property": ["r²SCAN single point with independent-particle optics (2 atoms, 15×15×15 k-mesh, 13 empty bands): 81 s on 4 vCPUs (AMD EPYC)."]}}